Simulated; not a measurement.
{"formula": "Hf2Pd4ZnAl", "space_group": "P-3m1", "property": "optical response and colour of a metal", "method": {"name": "r²SCAN", "program": "dft", "known_error": "In our tests on 21 metals, its reflectance near 633 nm missed the measured one by 4 percentage points in the median, but by 19 to 28 in copper, TiN and AuAl₂, and in an earlier test by 38 in VN."}, "notes": ["The spectrum is that of independent particles, without local fields or spin–orbit coupling. The free electrons' damping isn't calculated, but taken as 0.1 eV. The transitions between bands are smeared by 0.1 eV, and their lifetimes, which would smooth peaks and dips, are left out.", "A reflectance is a flat surface's at normal incidence, and the colour is that of its mirror reflection in daylight. They and ε are means over polarisations. The film is free-standing and has that mean ε, and the sunlight is AM1.5G. The sphere is far smaller than the wavelength, and a value for a range is a mean over photon energy. The dip is the lowest clear local minimum from 390 to 750 nm, and its place is only rough.", "The lowest plasmon is taken as the first energy at which ε₁ rises through zero with an ε₂ under 2, or under 5 if that zero is sharp. The strongest peak of energy loss can lie far higher. Over 8 eV ε₁ often grazes zero, so the plasmon can be many eV wide, and another zero could have counted. Its energy hasn't been tested against measurement."], "structure": {"cell": {"a": 4.261, "c": 8.531}, "sites": [["Hf", "2d", "1/3", "2/3", 0.2481], ["Pd", "2d", "1/3", "2/3", 0.5863], ["Pd", "2d", "1/3", "2/3", 0.9116], ["Zn", "1a", 0, 0, 0], ["Al", "1b", 0, 0, 0.5]], "relaxed_in": "r²SCAN", "starting_structure": "a calculated one from the Open Quantum Materials Database"}, "values": {"unscreened_plasma_energy_of_free_electrons_eV": 4.8, "least_unscreened_plasma_energy_over_polarisations_eV": 4.08, "polarisation_of_plasmon_and_onset": "across c", "lowest_plasmon_eV": 13.45, "interband_onset_eV": null, "reflectance_percent": {"450 nm": 43, "550 nm": 33, "633 nm": 42, "650 nm": 46}, "permittivity_at_633_nm": {"ε1": -0.76, "ε2": 7.5}, "dip_in_reflectance": {"wavelength_nm": 570, "reflectance_percent": 31}, "interband_ε2": {"0.5 eV": 61, "0.75 eV": 39, "1 eV": 26, "1.25 eV": 15, "1.5 eV": 13, "2 eV": 6.8, "3 eV": 16, "5 eV": 8.4}, "plasmonic_quality_−ε1/ε2_at_633_nm": 0.1, "colour_CIELAB": {"L*": 65, "a*": 7, "b*": -10, "C*": 12}, "sunlight_absorbed_by_an_opaque_piece_percent": 45, "daylight_through_a_10_nm_film_percent": 46, "width_of_hyperbolic_range_eV": 0.0, "absorption_of_a_small_sphere_in_water_um2_per_um3": {"400 to 700 nm": 16, "700 to 1350 nm": 7.4}, "mean_interband_ε2_from_800_to_2500_nm": 28}, "ground_state": {"method": "r²SCAN", "program": "dft", "energy_above_hull_meV_per_atom": 33, "magnetic_order": "none"}, "notes_on_the_results": {"notes": ["The free electrons' plasma energy is 4.80 eV (5.1 across c and 4.1 along c). The plasmon is given for light polarised across c, where the crystal conducts best. That polarisation's ε₁ first rises through zero at 2.06 eV, but with an ε₂ of 6.3 that is too damped to count as a plasmon. The lowest zero that is sharp, or has little loss, is the plasmon at 13.45 eV.", "Up to 8 eV, the mean ε₂ of the transitions between bands has a local peak of 16 at 2.9 eV. For light polarised across c, the ε₂ of the transitions between bands is already over 1 at 0.3 eV, the lowest energy that is looked at, so no onset is given. A clear window, in which it stays under 1 just above the plasmon, is looked for only where the plasmon lies under 5 eV.", "At 633 nm, by axis, ε is −2.3 + 6.8i across c and 2.4 + 8.9i along c. Depending on the polarisation, it reflects 45% across c and 36% along c, a contrast of 9 points.", "Between 0.5 and 5 eV, a small sphere of it in water absorbs with its most prominent peak at 1.96 eV, where its cross-section for each volume is 25 μm² per μm³ and ε is −2.3 + 6.8i for the polarisation that absorbs most. By 5 eV that cross-section has risen further, to 60. The sphere's plasmon needs ε₁ near −3.5 and a small ε₂.", "From 6.22 eV to 7.10 eV, ε₁ is negative for one polarisation and positive for another, and that is the widest of several such stretches. But to count as hyperbolic it has to be larger in size than ε₂ in both, and no such range is 0.05 eV wide. Within that stretch it comes nearest at 6.76 eV, where ε is −2.0 + 5.2i across c and 0.85 + 5.7i along c."]}, "run_times": {"this_property": ["r²SCAN single point with independent-particle optics (8 atoms, 500 k-points, 142 bands, k·p interpolation between the k-points): 1.7 min on 4 vCPUs (AMD EPYC)."]}}